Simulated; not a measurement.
{"formula": "AgZr2F11", "space_group": "Ibam", "property": "Bader charges", "method": {"name": "r²SCAN, with Bader's analysis of the density", "program": "our DFT code", "known_error": "In our tests on over 100 crystals, our DFT code's and VASP's mean charges of an element differed by 0.01 e in the median, and by about 0.3 e at most, in perchlorates, where our DFT code's match a calculation with all the electrons."}, "notes": ["Sites are numbered by element in the order of the structure's list, and are given only where an element's atoms differ by 0.05 e or more.", "A Bader charge is not an oxidation state: in a salt it's usually smaller, and in an alloy it also counts how the atoms share the space.", "Our own script averages the atoms' charges, and gives any maximum of the density on a bond between two like atoms of a non-metal or metalloid to those atoms.", "The remaining notes are on the crystal's structure and ground state.", "In our tests on oxides and fluorides of Cu or Ag that is beyond divalent, the gap in r²SCAN was typically 45 to 65% narrower than HSE06's, which may itself be too wide."], "structure": {"cell": {"a": 7.825, "b": 10.237, "c": 10.369}, "sites": [["Ag", "4a", 0, 0, 0.25], ["Zr", "8j", 0.0785, 0.3065, 0], ["F", "4d", 0.5, 0, 0], ["F", "8j", 0.1864, 0.7004, 0], ["F", "16k", 0.0142, 0.1331, 0.1204], ["F", "16k", 0.1748, 0.3681, 0.1593]], "relaxed_in": "r²SCAN", "starting_structure": "a calculated one from the Alexandria database"}, "values": {"mean_charges_e": {"Ag": 1.64, "Zr": 2.88, "F": -0.67}, "charges_of_unlike_sites_e": {"F1": -0.74, "F2": -0.74, "F3": -0.61, "F4": -0.69}, "mean_basin_volumes_Å3": {"Ag": 15.1, "Zr": 10.1, "F": 15.4}}, "ground_state": {"method": "r²SCAN", "program": "our DFT code", "energy_above_hull_meV_per_atom": 100, "magnetic_order": "none"}, "run_times": {"this_property": ["Our DFT code, r²SCAN single point with Bader charges (28 atoms, 96 k-points): 11 s on 16 vCPUs (Intel Xeon)."]}}